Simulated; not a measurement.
{"material": "amorphous Si₇₅Al₂₅ oxynitride with 47% N", "nominal_atomic_percent": {"Al": 9.93, "N": 28.34, "O": 31.95, "Si": 29.78}, "how_its_cells_were_made": "The learned potential PET-MAD-S 1.6 cooled 6 melts of about 98 atoms (starting temperature 3800 to 4300 K) at 84 to 95 K/ps, with its pressure corrected to DFT's, to 45% of their starting temperature, and then to 300 K in a few ps. VASP, in r²SCAN+rVV10 without spin, then relaxed each glass's atoms and volume at 0 K. Springs kept the hot anions from pairing. So fast a quench leaves more disorder than a real glass has, and the composition may really crystallise or unmix.", "cell": "Number 3 of 6. One cell's values scatter about the glass's.", "atoms_in_the_cell": {"Al": 10, "N": 28, "O": 31, "Si": 29}, "structure": {"method": "A learned potential's quench, last relaxed in r²SCAN+rVV10 by our DFT code.", "cubic_cell_side_angstrom": 10.466, "positions_angstrom": {"Al": [[10.24, 0.24, 9.72], [6.51, 3.92, 0.86], [2.87, 10.2, 0.19], [6.88, 7.09, 0.2], [4.73, 5.39, 9.58], [7.33, 4.6, 3.69], [3.07, 4.48, 1.79], [8.89, 2.33, 7.91], [1.13, 2.57, 7.16], [9.6, 4.46, 1.63]], "N": [[0.15, 10.1, 5.51], [1.35, 7.58, 4.48], [9.78, 9.36, 8.33], [6.94, 9.72, 2.51], [8.75, 3.49, 4.4], [9.64, 8.62, 3.02], [6.25, 10.43, 5.16], [4.72, 3.32, 1.5], [1.84, 3.39, 1.09], [5.5, 7.87, 1.15], [10.46, 5.82, 2.6], [1.26, 9.63, 10.06], [6.44, 7.45, 5.9], [2.67, 5.07, 3.46], [8.6, 7.04, 0.89], [5.84, 9.88, 7.46], [4.25, 10.36, 1.58], [7.68, 3.62, 8.28], [4.89, 3.49, 9.3], [0.67, 1.81, 3.61], [5.94, 5.3, 7.73], [8.35, 5.49, 6.23], [2.39, 10.15, 3.99], [3.97, 5.64, 5.84], [7.98, 6.39, 3.7], [8.61, 0.74, 3.58], [6.33, 10.11, 10.28], [5.51, 4.07, 4.05]], "O": [[3.97, 9.09, 9.33], [10.02, 3.41, 6.84], [9.78, 2.7, 1.94], [6.29, 1.79, 3.06], [0.34, 7.06, 9.56], [3.14, 7.98, 2.56], [1.88, 8.22, 7.82], [4.2, 8.66, 4.94], [6.33, 7.73, 9.11], [4.48, 7.82, 7.21], [3.31, 1.53, 10.07], [7.79, 4.24, 1.97], [3.46, 6.37, 8.98], [3.79, 5.84, 0.93], [6.55, 2.1, 0.31], [3.71, 1.89, 3.5], [8.27, 0.87, 6.83], [1.99, 0.78, 1.69], [1.95, 1.7, 5.96], [9.8, 4.74, 10.41], [8.41, 6.28, 8.83], [4.99, 6.38, 3.3], [8.85, 0.06, 0.89], [0.54, 1.71, 10.45], [5.9, 2.16, 7.02], [0.02, 1.26, 7.81], [0.47, 5.09, 5.17], [8.6, 1.27, 9.37], [1.85, 3.22, 8.59], [9.16, 8.0, 5.58], [6.26, 5.43, 0.06]], "Si": [[5.5, 8.94, 5.93], [3.22, 0.51, 2.77], [5.2, 6.39, 6.59], [6.92, 0.47, 3.71], [7.95, 6.92, 5.31], [1.34, 0.75, 4.82], [3.33, 7.82, 8.36], [4.72, 2.36, 0.06], [5.69, 9.18, 8.98], [5.7, 9.49, 1.38], [4.22, 5.27, 4.28], [2.8, 8.48, 4.1], [0.69, 8.51, 8.93], [5.03, 2.77, 3.15], [4.34, 7.03, 1.98], [9.54, 4.42, 5.6], [6.0, 3.51, 7.98], [6.57, 0.71, 6.66], [0.95, 2.09, 1.87], [7.72, 5.27, 7.81], [10.38, 8.58, 4.65], [7.55, 0.77, 0.01], [9.49, 6.29, 10.07], [1.18, 5.86, 3.88], [8.67, 9.88, 2.45], [9.46, 2.2, 3.57], [9.14, 6.97, 2.54], [1.86, 2.61, 10.05], [9.79, 10.37, 7.01]]}}, "density": {"method": "The volume that VASP's r²SCAN+rVV10 gave after the learned potential's quench.", "known_error": "It was 4% from the measured density (root mean square) in 45 oxide glasses and dense films.", "g_per_cm3": 2.86}, "thermal_conductivity": {"method": "Calculated by the harmonic theory of Allen and Feldman, in r²SCAN+rVV10 without spin, by our plane-wave PAW DFT code. That relaxed the cell's atoms again at its volume, to 0.003 eV/Å, and found its force constants by perturbation theory, at 500 eV and Γ. They were interpolated to 4×4×4 wavevectors, with the long-ranged forces of the Born charges. A mode's diffusivity sums its couplings to the others by the heat flux, and we gave that sum's delta function a Gaussian's standard deviation of 1.7 meV, which is four spacings of the lower half of the modes. The modes have Bose–Einstein statistics, and the structure is frozen at every temperature. Anharmonicity, the long free paths of sound waves, any electrons' heat and a film's interfaces are left out.", "known_error": "It usually reads low, and it failed its check on films. For about 55 bulk oxide glasses at room temperature, it gave a median 0.8 of the measured value, and 0.65 to 1.1 for eight in ten. About a quarter of those were measured as diffusivities, which we multiplied by our own heat capacities. For 19 oxide and nitride films the median was 0.8 too, but that range was 0.5 to 1.6, and it predicted the changes between one laboratory's films no better than assuming none. In–Zn and In–Ga–Zn oxides read 0.45 to 0.75, and no oxide of Hf or Zr could be checked. Other temperatures are nearly unchecked, and the cold values can be much lower still, as Si₃N₄'s was at 100 K.", "cautions": ["Some of these results are doubtful; see the notes after them."], "at_300_k_w_per_m_k": 1.21, "along_x_y_and_z_at_300_k_w_per_m_k": [1.15, 1.27, 1.19], "by_temperature_w_per_m_k": {"100 K": 0.463, "150 K": 0.729, "200 K": 0.934, "250 K": 1.09, "300 K": 1.21, "400 K": 1.37, "500 K": 1.46, "600 K": 1.52}, "notes_on_the_results": {"cautions": ["In this cell, halving or doubling the Gaussian changes the value at 100 K by 11%."]}}, "dielectric_response": {"method": "Perturbation theory in r²SCAN+rVV10 by our DFT code, on a shifted 2×2×2 mesh, with the ions' part from the harmonic modes at Γ. One soft mode can dominate that part in a cell.", "known_error": "These weren't themselves checked against measurements. In 356 oxide cells both constants were a median 2% above those of a method in VASP, whose static constant erred by about 25% against measured oxides. That one was 1.6 to 1.8 times too high for five of nine films with much La or Zr, and only 0.4 to 0.6 of the four highest measured constants, those of Nb₂O₅, SrTa₂O₆, LaLuO₃ and a bismuth borate.", "electronic_dielectric_constant": 3.2, "static_dielectric_constant": 7.62, "mean_born_charges_e": {"Al": 2.83, "N": -2.23, "O": -1.91, "Si": 3.22}}, "run_times": ["r²SCAN+rVV10 relaxation, perturbation theory with a field and Allen–Feldman sums in our DFT code (98 atoms): 333 s on 16 vCPUs (AMD EPYC)."]}